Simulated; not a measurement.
{"formula": "LaOCl", "space_group": "P4/nmm", "property": "the band gap in the modified Becke–Johnson potential, a semilocal stand-in for a hybrid", "method": {"name": "the mBJ potential, starting from the crystal as relaxed in r²SCAN", "program": "VASP 6.6.1", "run_in": "mBJ", "in_general": "Tran and Blaha's potential (2009) is made for gaps. It is self-consistent on the ground state's structure and magnetic order, without spin–orbit coupling. In our tests against measured gaps, it erred by 0.2 eV without bias for 29 common s–p semiconductors, where r²SCAN was 0.55 too low. mBJ averaged 0.7 too low for wide-gap insulators, 0.4 for empty d shells and 1.3 for copper(I). Open d shells can be far off. VASP gives the potential and its levels, and our own scripts find the band edges.", "caveats": ["The authors of mBJ fitted its two parameters to the measured band gaps of 23 solids, and this crystal may have been among them."]}, "values": {"band_gap_in_mBJ_in_eV": 4.64, "excess_of_the_least_direct_gap_over_the_band_gap_in_mBJ_in_eV": 0}, "structure": {"origin_choice": 2, "cell": {"a": 4.119, "c": 6.947}, "sites": [["La", "2c", 0.25, 0.25, 0.1744], ["O", "2a", 0.75, 0.25, 0], ["Cl", "2c", 0.25, 0.25, 0.6317]], "relaxed_in": "r²SCAN", "starting_structure": "a measured one from the Crystallography Open Database"}, "notes_on_the_results": {"notes": ["Band gap in mBJ, by VASP, on the structure that r²SCAN gave: 4.64 eV, direct, at Γ.", "The potential's strength c, which follows from the cell's mean of |∇ρ|/ρ, is 1.34. Becke and Johnson's own potential has c = 1.", "Band gap in r²SCAN itself, by our DFT code in the ground state: 4.56 eV, direct, at Γ."]}, "run_times": {"this_calculation": ["VASP, mBJ ground state and band-edge search (6 atoms, 72 k-points): 94 s on 16 vCPUs (AMD EPYC)."]}}